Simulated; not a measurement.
{"formula": "KLuP2O7", "space_group": "P2_1/c", "property": "relaxed structure and formation energy", "method": {"name": "r²SCAN", "program": "dft", "known_error": "On oxides and halides in our tests, it missed measured formation enthalpies by 0.07 eV per atom and volumes by 1% on average. Its competing phases and elements may have used any of our builds. Put on one zero, their energies agreed within 0.13 meV per atom in nine of ten, but about one magnetic run in fifty ended in another state."}, "notes": ["A learned potential took the relaxation's first steps, and DFT finished it. No distortion of lower symmetry was looked for, except any that an order of spins or orbitals brings, so the crystal may be unstable against one.", "The hull is built from a list of measured and predicted phases of these elements, in the same method. Most of those were relaxed by a learned potential and then loosely by DFT, which in a few left the potential's cell as it was.", "A label such as P1 counts that element's sites, in the structure's order.", "The formation energy is relative to bcc K, hcp Lu (ferromagnetic in r²SCAN, unlike the real metal; the moments lower that metal by about 25 meV per Lu atom), black P (measured enthalpies usually start from red P or else from white P, which lies higher) and O₂ molecules.", "Our list of phases has no other structure of this formula, so none was compared.", "The gap in r²SCAN is typically 20 to 30% too narrow, by our tests."], "values": {"formation_energy_eV_per_atom": -2.894, "energy_above_hull_meV_per_atom": 0, "cohesive_energy_eV_per_atom": 5.79, "band_gap_eV": 5.81, "gap_is_direct": false, "least_direct_gap_eV": 5.9, "density_g_per_cm3": 3.85, "volume_Å3_per_atom": 15.2, "magnetic_order": "none", "dimensions_of_bonding": 3, "is_polar": false, "nearest_neighbours_Å": {"P–O": 1.5, "Lu–O": 2.15, "K–O": 2.76}, "neighbours": {"K": "10 O at 2.76 to 3.52 Å [1 more O at 3.72 Å]", "Lu": "6 O at 2.15 to 2.23 Å [LuO₆ octahedron, angles 85 to 101°]", "P1 and P2": "4 O at 1.50 to 1.62 Å", "O1 and O2": "1 P at 1.52 to 1.53 Å, 1 Lu at 2.21 to 2.23 Å and 2 K at 2.76 to 3.08 Å", "O3 and O5": "1 P at 1.50 to 1.51 Å, 1 Lu at 2.15 to 2.19 Å and 1 K at 3.29 to 3.45 Å", "O4": "2 P at 1.61 and 1.62 Å (127° apart)", "O6": "1 P at 1.52 Å, 1 Lu at 2.18 Å and 2 K at 3.16 and 3.52 Å", "O7": "1 P at 1.52 Å, 1 Lu at 2.21 Å and 1 K at 2.83 Å"}, "shortest_distances_of_other_pairs_Å": {"K–P": 3.5, "K–Lu": 3.91}, "lowest_mixture_of_other_formulas": [{"formula": "LuPO4", "space_group": "I4_1/amd", "share_of_atoms": 0.545, "formation_energy_eV_per_atom": -3.261, "structure_is_from": "the Materials Project"}, {"formula": "KPO3", "space_group": "P2_1/c", "share_of_atoms": 0.455, "formation_energy_eV_per_atom": -2.45, "structure_is_from": "the Materials Project"}], "energy_above_that_mixture_meV_per_atom": -2}, "structure": {"cell": {"a": 7.559, "b": 10.808, "c": 8.566, "beta": 107.11}, "sites": [["K", "4e", 0.1727, 0.179, 0.0682], ["Lu", "4e", 0.2329, 0.5961, 0.2538], ["P", "4e", 0.1298, 0.6022, 0.815], ["P", "4e", 0.4441, 0.6428, 0.6934], ["O", "4e", 0.0116, -0.0004, 0.2122], ["O", "4e", 0.0708, 0.7294, 0.7404], ["O", "4e", 0.1337, 0.5965, 0.9913], ["O", "4e", 0.3384, 0.5764, 0.8104], ["O", "4e", 0.3306, 0.6141, 0.52], ["O", "4e", 0.3653, 0.0841, 0.7601], ["O", "4e", 0.4584, 0.7205, 0.2371]], "relaxed_in": "r²SCAN", "before_relaxation": {"source": "a calculated one from the Materials Project", "space_group": "P2_1/c", "cell": {"a": 7.636, "b": 10.837, "c": 8.618, "beta": 106.84}, "sites": [["K", "4e", 0.1801, 0.1782, 0.0665], ["Lu", "4e", 0.2329, 0.5965, 0.2521], ["P", "4e", 0.131, 0.6014, 0.8145], ["P", "4e", 0.4449, 0.642, 0.6902], ["O", "4e", 0.01, 0.0007, 0.2141], ["O", "4e", 0.073, 0.7295, 0.7402], ["O", "4e", 0.1394, 0.5958, 0.9921], ["O", "4e", 0.3372, 0.5734, 0.8051], ["O", "4e", 0.3366, 0.6127, 0.5156], ["O", "4e", 0.3643, 0.0839, 0.7601], ["O", "4e", 0.4559, 0.7206, 0.2339]]}}, "notes_on_the_results": {"notes": ["Through its 6 O, Lu shares corners with 6 P. Through its 4 O, each P shares corners with 3 Lu and 1 P (P–O–P 127°). That count leaves out K.", "The relaxed crystal is itself among the listed phases, one from the Materials Project, and the Materials Project or the COD lists a sample in its space group.", "No moments survive from a start with parallel spins.", "The band gap is indirect, from the zone-boundary point k = (0.5, 0, 0) to Γ. The least direct gap lies at Γ. Here k is in the reciprocal axes of the conventional cell."]}, "run_times": {"relaxation_and_ground_state": ["The learned potential PET-MAD, first guess at the structure, which DFT may not use (44 atoms): 18 s on 4 vCPUs (AMD EPYC).", "r²SCAN single point, 2 runs (44 atoms): 20 s (20 k-points, spin-polarised) and 22 s (60 k-points) on 16 vCPUs (AMD EPYC).", "r²SCAN relaxation (44 atoms, 20 k-points, 7 steps): 23 s on 16 vCPUs (AMD EPYC).", "r²SCAN single point with band energies, 2 runs (44 atoms, 20 k-points): 16 s (bands at 19 k-points) and 39 s (bands at 69 k-points) on 16 vCPUs (AMD EPYC).", "Together these used 33 vCPU-minutes."]}}